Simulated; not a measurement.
{"formula": "LaMnPdGe2", "space_group": "I-4m2", "property": "relaxed structure and formation energy", "method": {"name": "r²SCAN", "program": "dft", "known_error": "On magnetic metals in our tests, it missed measured formation enthalpies by 0.08 eV per atom and volumes by 2% on average. Its competing phases and elements may have used any of our builds. Put on one zero, their energies agreed within 0.13 meV per atom in nine of ten, but about one magnetic run in fifty ended in another state."}, "notes": ["A learned potential took the relaxation's first steps, and DFT finished it. No distortion of lower symmetry was looked for, except any that an order of spins or orbitals brings, so the crystal may be unstable against one.", "The hull is built from a list of measured and predicted phases of these elements, in the same method. Most of those were relaxed by a learned potential and then loosely by DFT, which in a few left the potential's cell as it was.", "In our tests the cohesive energies of 22 transition metals missed by 0.4 eV per atom on average, and a compound carries its elements' errors in proportion.", "The states at the Fermi level are averaged over about 0.1 eV.", "Our list of phases has no other structure of this formula, so none was compared.", "r²SCAN can give a metal moments that are too large, or that the real one lacks, and can choose the wrong order."], "structure": {"cell": {"a": 4.283, "c": 10.665}, "sites": [["La", "2a", 0, 0, 0], ["Mn", "2c", 0, 0.5, 0.25], ["Pd", "2d", 0, 0.5, 0.75], ["Ge", "4e", 0, 0, 0.381]], "relaxed_in": "r²SCAN", "before_relaxation": {"source": "a calculated one from the Open Quantum Materials Database", "space_group": "I-4m2", "cell": {"a": 4.293, "c": 10.596}, "sites": [["La", "2a", 0, 0, 0], ["Mn", "2c", 0, 0.5, 0.25], ["Pd", "2d", 0, 0.5, 0.75], ["Ge", "4e", 0, 0, 0.379]]}}, "values": {"formation_energy_eV_per_atom": -0.799, "energy_above_hull_meV_per_atom": 0, "cohesive_energy_eV_per_atom": 4.6, "band_gap_eV": 0.0, "states_at_fermi_level_per_eV_per_atom": 0.31, "unenhanced_sommerfeld_coefficient_mJ_per_K2_per_mol_of_atoms": 0.73, "density_g_per_cm3": 7.56, "volume_Å3_per_atom": 19.56, "magnetic_order": "ferromagnetic", "kind_of_order_is_decided_in_this_method": true, "net_moment_μB_per_formula_unit": 4.15, "dimensions_of_bonding": 3, "is_polar": false, "nearest_neighbours_Å": {"Ge–Ge": 2.54, "Mn–Ge": 2.56, "Pd–Ge": 2.56, "La–Ge": 3.28}, "neighbours": {"La": "8 Ge at 3.28 Å, 4 Mn at 3.42 Å and 4 Pd at 3.42 Å", "Mn": "4 Ge at 2.56 Å, 4 Pd at 3.03 Å and 4 La at 3.42 Å", "Pd": "4 Ge at 2.56 Å, 4 Mn at 3.03 Å and 4 La at 3.42 Å", "Ge": "1 Ge at 2.54 Å, 2 Mn at 2.56 Å, 2 Pd at 2.56 Å and 4 La at 3.28 Å"}, "lowest_mixture_of_other_formulas": [{"formula": "LaMn2Ge2", "space_group": "I4/mmm", "share_of_atoms": 0.5, "formation_energy_eV_per_atom": -0.653, "structure_is_from": "the Materials Project"}, {"formula": "LaPd2Ge2", "space_group": "I4/mmm", "share_of_atoms": 0.5, "formation_energy_eV_per_atom": -0.886, "structure_is_from": "the Materials Project"}], "energy_above_that_mixture_meV_per_atom": -30}, "notes_on_the_results": {"notes": ["The formation energy is relative to double hcp La, antiferromagnetic δ-Mn (lower in r²SCAN than its usual form), fcc Pd (ferromagnetic in r²SCAN, unlike the real metal; the moments lower that metal by about 10 meV per Pd atom) and diamond Ge.", "The relaxed crystal is itself among the listed phases, one from Alexandria."]}, "run_times": {"relaxation_and_ground_state": ["The learned potential PET-OMat, first guess at the structure, which DFT may not use (5 atoms): 13 s on 4 vCPUs (Intel Xeon).", "r²SCAN single point, 8 runs (spin-polarised): from 9 s (5 atoms, 128 k-points) to 29 s (10 atoms, 200 k-points, light settings) on 4 vCPUs (AMD EPYC), summing to 2.4 min.", "r²SCAN single point, 4 runs (spin-polarised): from 17 s (10 atoms, 256 k-points, light settings) to 55 s (20 atoms, 256 k-points) on 16 vCPUs (AMD EPYC), summing to 2.1 min.", "r²SCAN relaxation (5 atoms, 400 k-points, spin-polarised, 5 steps): 22 s on 4 vCPUs (AMD EPYC).", "r²SCAN relaxation, 2 runs (spin-polarised, 5 steps): 25 s (10 atoms, 240 k-points) and 57 s (20 atoms, 120 k-points) on 16 vCPUs (AMD EPYC).", "r²SCAN single point with band energies (5 atoms, 1,024 k-points, bands at 199 k-points, spin-polarised): 23 s on 16 vCPUs (AMD EPYC).", "Together these used 74 vCPU-minutes."]}}